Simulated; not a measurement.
{"formula": "Mn2Zr3Se8", "space_group": "C2/m", "property": "refractive index and optical absorption", "method": {"name": "r²SCAN+rVV10 by independent particles, moved to HSE06's gap, without excitons, local fields, phonons or spin–orbit coupling", "program": "dft", "known_error": "We have no test on magnets, and in our tests on 54 other crystals with direct gaps over 1.2 eV, it missed the refractive index measured below the gap by 3% on average."}, "notes": ["In a magnet one shift for all transitions is crude, and those within an ion's own shell, which colour many such crystals, are missing.", "HSE06 can hold up moments and open a false gap in a compound that is really a metal, as many with one d electron or a mixed valence are.", "The onsets share the error of HSE06's gap. In our tests on eight chalcogenides of divalent manganese, HSE06 missed the measured gap by 0.3 eV on average, and was about 1 eV too narrow in the one oxide.", "The remaining notes are on the crystal's structure and ground state.", "Without a U, the gap in r²SCAN+rVV10 of a compound with moments on an open d shell can be several times too narrow.", "r²SCAN+rVV10 can choose the wrong magnetic order, or give one to a crystal that really has none."], "caution": "The crystal's structure or ground state is in some doubt; see the notes after the results.", "structure": {"cell": {"a": 13.296, "b": 7.658, "c": 6.62, "beta": 110.38}, "sites": [["Mn", "4i", 0.2524, 0, 0.4919], ["Zr", "2a", 0, 0, 0], ["Zr", "4h", 0, 0.2607, 0.5], ["Se", "4i", 0.1245, 0, 0.7567], ["Se", "4i", 0.3741, 0, 0.2542], ["Se", "8j", 0.125, 0.2455, 0.2543]], "relaxed_in": "r²SCAN+rVV10", "starting_structure": "a calculated one from the Alexandria database"}, "values": {"refractive_index_at_long_wavelengths": 3.21, "electronic_permittivity": 10.3, "refractive_index_at_589_nm": 3.9, "refractive_index_at_589_nm_by_polarisation": {"at 8° from a": 3.59, "along b": 4.04, "nearly perpendicular to the ab plane": 4.05}, "birefringence_at_long_wavelengths": 0.156, "birefringence_at_589_nm": 0.455, "abbe_number": null, "onset_of_direct_absorption_at_1_per_μm_eV": 1.33, "onset_above_band_gap_eV": 0.18, "onset_of_direct_absorption_at_10_per_μm_eV": 1.84, "direct_absorption_at_589_nm_per_μm": 19, "efficiency_of_an_ideal_solar_cell_0.5_μm_thick_by_direct_absorption_percent": 27.6}, "ground_state": {"method": "r²SCAN+rVV10", "program": "dft", "energy_above_hull_meV_per_atom": 51, "magnetic_order": "antiferromagnetic"}, "notes_on_the_results": {"notes": ["Every transition is moved up by 0.38 eV, which makes the least direct gap 1.25 eV, as in HSE06. The band gap in HSE06 is 1.15 eV, and without phonons nothing is absorbed between the two.", "The transition across r²SCAN+rVV10's least direct gap is weak: its Kane energy 2|p|²/m is 0.07 eV, as a mean over polarisations. The first transition at that point whose mean Kane energy is 1 eV or more lies 0.83 eV higher.", "The polarisations' onsets lie close together: their spread, from where one reaches 1 per μm to where all do, is 0.04 eV.", "Up to 8 eV, the mean ε₂, smoothed by 0.1 eV, has peaks of 11 at 3.0 eV and 9.1 at 5.3 eV.", "Light of 589 nm lies above the direct gap, so the index there is the real part of a complex one, which we haven't tested and which can change fast with the wavelength. The mean index doesn't rise from 656 nm to 486, where it is 3.90 and 3.45, so it has no Abbe number.", "Sunlight (AM1.5G) offers 42.2 mA/cm² above the band gap of 1.15 eV, of which a film 500 nm thick on a mirror, with no reflection at its front, absorbs 35.1 by direct transitions. With only the radiative loss of a perfect absorber with that gap, a film's efficiency would be 27.6%.", "The remaining notes are on the crystal's structure and ground state.", "The crystal's relaxation moved far from the starting structure."]}, "run_times": {"this_property": ["HSE06 single point with band energies (26 atoms, 12 k-points, bands at 8 k-points, spin-polarised): 1.9 min on 32 vCPUs (AMD EPYC).", "r²SCAN+rVV10 single point with independent-particle optics (26 atoms, 72 k-points, 36-point k-mesh for the optics, 360 bands, k·p interpolation between the k-points, spin-polarised): 3.2 min on 16 vCPUs (AMD EPYC).", "r²SCAN+rVV10 single point with independent-particle optics (26 atoms, 72 k-points, 1 k-point for the optics, 89 empty bands, spin-polarised): 92 s on 16 vCPUs (AMD EPYC).", "Together these used 2.3 vCPU-hours."]}}